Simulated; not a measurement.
{"formula": "V2Te9", "space_group": "C2/c", "property": "electric field gradients and quadrupole couplings", "method": {"name": "r²SCAN+rVV10", "program": "dft", "known_error": "In our tests on 74 crystals, none a known magnet or with a U, 83 quadrupole couplings lay typically 10% from the measured ones, but small ones can be far off, and in four salts with nearly degenerate d orbitals Fe's Mössbauer splittings were mostly 1.6 to 3 times too large."}, "notes": ["The gradients are for atoms at rest. Vzz is the tensor's principal value of largest size. A coupling is the size of eQVzz/h, for the isotope's tabulated quadrupole moment Q (Stone, IAEA, INDC(NDS)-0833, 2021). A site's number counts its element's sites in the structure's order.", "Spin–orbit coupling is left out, which can move the gradients at and beside Te. In our tests it moved some heavy elements' by next to nothing, and Bi's in Bi₂Se₃ by over half.", "The gradients are those of the magnetic state, whose order, uneven filling of the orbitals or slight distortion can give a site a gradient or an asymmetry that the structure's symmetry forbids. Where it makes a site's atoms differ, the largest is given. An NQR line leaves out the hyperfine field of that order, which would split it.", "The remaining notes are on the crystal's structure and ground state.", "Without a U, the gap in r²SCAN+rVV10 of a compound with moments on an open d shell can be several times too narrow.", "r²SCAN+rVV10 can choose the wrong magnetic order, or give one to a crystal that really has none."], "values": {"sites": {"V": {"Vzz_1e21_V_per_m2": 2.91, "asymmetry": 0.48, "Vzz_axis": "at 65° to its shortest bond (to Te)", "isotope": "51V", "quadrupole_coupling_size_MHz": 3.66, "highest_NQR_line_MHz": 0.766}, "Te1": {"Vzz_1e21_V_per_m2": 69.8, "asymmetry": 0.1}, "Te2": {"Vzz_1e21_V_per_m2": 38.0, "asymmetry": 0.79}, "Te3": {"Vzz_1e21_V_per_m2": 58.0, "asymmetry": 0.03}, "Te4": {"Vzz_1e21_V_per_m2": 57.6, "asymmetry": 0.17}, "Te5": {"Vzz_1e21_V_per_m2": 46.2, "asymmetry": 0.14}}}, "structure": {"cell": {"a": 11.591, "b": 13.479, "c": 8.926, "beta": 93.46}, "sites": [["V", "8f", 0.1244, 0.2348, 0.4126], ["Te", "4e", 0, 0.086, 0.25], ["Te", "8f", 0.0648, 0.1515, 0.9484], ["Te", "8f", 0.1009, 0.3202, 0.1185], ["Te", "8f", 0.1637, 0.3362, 0.684], ["Te", "8f", 0.2469, 0.4163, 0.4386]], "relaxed_in": "r²SCAN+rVV10", "starting_structure": "a guess, made by putting other elements into another crystal's structure, and relaxing or resizing it with learned potentials"}, "ground_state": {"method": "r²SCAN+rVV10", "program": "dft", "energy_above_hull_meV_per_atom": 89, "magnetic_order": "antiferromagnetic"}, "notes_on_the_results": {"notes": ["By Löwdin's projections, V's d orbitals hold 3.95 electrons, and dxy + dx²−y² − (dxz + dyz)/2 − dz² is +0.14, with z along the axis of Vzz. These counts move charge from anions to cations, so they compare only between sites with like neighbours, and to about 0.03 electron. A positive imbalance makes Vzz more positive, but uneven p orbitals, which aren't counted, often outweigh it."]}, "run_times": {"this_property": ["r²SCAN+rVV10 single point with electric field gradients (44 atoms, 36 k-points, spin-polarised): 6.1 min on 16 vCPUs (AMD EPYC).", "r²SCAN+rVV10 single point (44 atoms, 36 k-points, spin-polarised): 7.4 min on 16 vCPUs (AMD EPYC).", "Together these used 3.6 vCPU-hours."]}}